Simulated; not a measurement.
{"formula": "Sc6Cu5Au", "space_group": "Cmmm", "property": "relaxed structure and formation energy", "method": {"name": "r²SCAN", "program": "dft", "known_error": "On alloys and other crystals with few anions or none in our tests, it missed measured formation enthalpies by 0.05 eV per atom and volumes by 1.5% on average. Its competing phases and elements may have used any of our builds. Put on one zero, their energies agreed within 0.13 meV per atom in nine of ten, but about one magnetic run in fifty ended in another state."}, "notes": ["A learned potential took the relaxation's first steps, and DFT finished it. No distortion of lower symmetry was looked for, except any that an order of spins or orbitals brings, so the crystal may be unstable against one.", "The values with spin–orbit coupling rest on a further run, with no atom moved. All the others leave it out.", "The hull is built from a list of measured and predicted phases of these elements, in the same method. Most of those were relaxed by a learned potential and then loosely by DFT, which in a few left the potential's cell as it was.", "In our tests the cohesive energies of 22 transition metals missed by 0.4 eV per atom on average, and a compound carries its elements' errors in proportion.", "The states at the Fermi level are averaged over about 0.1 eV.", "A label such as Sc1 counts that element's sites, in the structure's order.", "The formation energy is relative to hcp Sc (ferromagnetic in r²SCAN, unlike the real metal; the moments lower that metal by about 40 meV per Sc atom), fcc Cu and fcc Au.", "Our list of phases has no other structure of this formula, so none was compared."], "values": {"formation_energy_eV_per_atom": -0.369, "energy_above_hull_meV_per_atom": 5, "cohesive_energy_eV_per_atom": 4.29, "band_gap_eV": 0.0, "states_at_fermi_level_per_eV_per_atom": 0.63, "unenhanced_sommerfeld_coefficient_mJ_per_K2_per_mol_of_atoms": 1.49, "density_g_per_cm3": 6.25, "volume_Å3_per_atom": 17.38, "magnetic_order": "none", "formation_energy_with_spin_orbit_eV_per_atom": -0.379, "band_gap_with_spin_orbit_eV": 0.0, "states_at_fermi_level_with_spin_orbit_per_eV_per_atom": 0.64, "dimensions_of_bonding": 3, "is_polar": false, "nearest_neighbours_Å": {"Sc–Cu": 2.76, "Sc–Au": 2.85}, "neighbours": {"Sc1": "6 Cu (2 at 2.76, 2 at 2.80 and 2 at 2.87 Å), 2 Au at 2.85 Å and 6 Sc (1 at 3.20, 4 at 3.28 and 1 at 3.35 Å)", "Sc2": "7 Cu at 2.79 to 2.84 Å, 1 Au at 2.87 Å and 6 Sc at 3.20 to 3.33 Å", "Cu1": "8 Sc (4 at 2.80 and 4 at 2.84 Å), 4 Cu at 3.22 Å and 2 Au at 3.28 Å", "Cu2": "8 Sc (2 at 2.76, 4 at 2.81 and 2 at 2.82 Å) and 6 Cu (2 at 3.22, 2 at 3.28 and 2 at 3.33 Å)", "Cu3": "8 Sc (2 at 2.79, 4 at 2.84 and 2 at 2.87 Å), 4 Cu (2 at 3.22 and 2 at 3.28 Å) and 2 Au at 3.27 Å", "Au": "8 Sc (4 at 2.85 and 4 at 2.87 Å) and 6 Cu (4 at 3.27 and 2 at 3.28 Å)"}, "lowest_mixture_of_other_formulas": [{"formula": "ScCu", "space_group": "Pm-3m", "share_of_atoms": 0.5, "formation_energy_eV_per_atom": -0.27, "structure_is_from": "the Materials Project"}, {"formula": "Sc2Au", "space_group": "Pnma", "share_of_atoms": 0.25, "formation_energy_eV_per_atom": -0.715, "structure_is_from": "the Materials Project"}, {"formula": "ScCu2", "space_group": "I4/mmm", "share_of_atoms": 0.25, "formation_energy_eV_per_atom": -0.245, "structure_is_from": "the Materials Project"}], "energy_above_that_mixture_meV_per_atom": 5}, "structure": {"cell": {"a": 4.606, "b": 13.813, "c": 6.555}, "sites": [["Sc", "4k", 0, 0, 0.2441], ["Sc", "8n", 0, 0.3305, 0.2464], ["Cu", "2b", 0.5, 0, 0], ["Cu", "4i", 0, 0.1629, 0], ["Cu", "4j", 0, 0.1684, 0.5], ["Au", "2c", 0.5, 0, 0.5]], "relaxed_in": "r²SCAN", "before_relaxation": {"source": "a calculated one from the Alexandria database", "space_group": "Cmmm", "cell": {"a": 4.656, "b": 13.975, "c": 6.545}, "sites": [["Sc", "4k", 0, 0, 0.2436], ["Sc", "8n", 0, 0.3307, 0.2461], ["Cu", "2b", 0.5, 0, 0], ["Cu", "4i", 0, 0.164, 0], ["Cu", "4j", 0, 0.1687, 0.5], ["Au", "2c", 0.5, 0, 0.5]]}}, "notes_on_the_results": {"notes": ["The relaxed crystal is itself among the listed phases, one from Alexandria.", "No lower state came from starting with parallel or opposed spins."]}, "run_times": {"relaxation_and_ground_state": ["The learned potential PET-MAD, first guess at the structure, which DFT may not use (12 atoms): 11 s on 4 vCPUs (AMD EPYC).", "r²SCAN single point, 9 runs (12 atoms): from 13 s (160 k-points, light settings) to 39 s (160 k-points, spin-polarised, light settings) on 4 vCPUs (AMD EPYC), summing to 4.0 min.", "r²SCAN single point, 3 runs: from 11 s (12 atoms, 432 k-points) to 21 s (12 atoms, 160 k-points, spin-polarised, light settings) on 16 vCPUs (AMD EPYC), summing to 51 s.", "r²SCAN relaxation (12 atoms, 200 k-points, 5 steps): 15 s on 16 vCPUs (AMD EPYC).", "r²SCAN single point with band energies (12 atoms, 192 k-points, bands at 188 k-points): 12 s on 16 vCPUs (AMD EPYC).", "r²SCAN single point with density of states (12 atoms, 135 k-points, 1,080-point k-mesh for the density of states): 10 s on 16 vCPUs (AMD EPYC).", "r²SCAN+SOC single point with density of states (12 atoms, 135 k-points, 1,080-point k-mesh for the density of states): 45 s on 16 vCPUs (AMD EPYC).", "Together these used 52 vCPU-minutes."]}}